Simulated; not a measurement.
{"formula": "In2GeTe4", "space_group": "I-42m", "property": "Seebeck coefficient against doping and temperature", "of": {"carriers": "holes"}, "method": {"name": "Boltzmann equation at a constant relaxation time, on r²SCAN's bands with spin–orbit coupling and without rVV10", "program": "The DFT code and BoltzTraP2 26.3.1", "known_error": "In our tests on six undoped semimetals at 300 K, it had the wrong sign in four, and missed the measured coefficients by 9 to 177 μV/K. In later tests with the DFT code on ScAs and WSi₂, whose bands overlap by over 1 eV, it had the right signs, and missed their small coefficients by up to 7 μV/K. In our tests on 18 doped crystals with gaps under 1 eV in r²SCAN, it missed 76 measured coefficients by 24 μV/K in the median, and nine in ten by under 100."}, "notes": ["BoltzTraP2 interpolated the bands from 252 k-points that symmetry leaves distinct, and misses further points near the edges by about 1 meV.", "The undoped values hang on the gap, and the coefficient above all on the assumption that electrons and holes have the same relaxation time.", "Each mass is that of one parabolic band with as many holes and the same conductivity or Seebeck coefficient. Those are of the holes alone, and count the undoped crystal's own among them.", "The values without an axis are for grains of all orientations side by side.", "While one sign of carrier conducts, the coefficient depends on how the relaxation time changes with energy, and not on its length. The second set of values has scattering in proportion to the density of states, which in doped crystals missed measurements by more, nearly always falling short, and sometimes had the wrong sign.", "The highest power factor is sought among the dopings of 10¹⁷ to 10²¹ per cm³ that give the coefficient the carriers' own sign, and leave the Fermi level within 0.5 eV of the gap.", "Doping only moves the Fermi level in the static crystal's bands, which is crude at 10²¹ per cm³. Phonon drag and polarons are left out, and whether the crystal can be so doped or so heated isn't calculated."], "caution": "Some of these results are doubtful; see the notes after them.", "values": {"net_doping_per_cm3": [1e+18, 1e+19, 1e+20, 1e+21], "seebeck_coefficient_microvolt_per_K": {"300 K": [-19, 118, 167, 37], "600 K": [-34, -8, 153, 70], "900 K": [-36, -26, 70, 93]}, "seebeck_coefficient_with_scattering_by_density_of_states_microvolt_per_K": {"300 K": [-102, -97, 86, 30], "600 K": [-95, -93, -22, 53], "900 K": [-80, -79, -54, 61]}, "seebeck_coefficient_by_axis_microvolt_per_K": {"a": {"300 K": [15, 150, 173, 39], "600 K": [4, 32, 175, 73], "900 K": [3, 14, 106, 96]}, "c": {"300 K": [-110, 8, 136, 20], "600 K": [-136, -123, 38, 45], "900 K": [-144, -140, -84, 61]}}, "conductivity_over_relaxation_time_1e18_per_ohm_m_s": {"300 K": [1.0, 1.1, 5.2, 43], "600 K": [4.5, 4.4, 6.2, 42], "900 K": [9.4, 9.3, 9.6, 40]}, "conductivity_over_relaxation_time_by_axis_1e18_per_ohm_m_s": {"a": {"300 K": [1.1, 1.2, 6.6, 59], "600 K": [4.9, 4.9, 7.8, 57], "900 K": [10, 10, 12, 54]}, "c": {"300 K": [0.83, 0.73, 2.5, 11], "600 K": [3.6, 3.4, 3.0, 11], "900 K": [7.4, 7.1, 5.6, 10]}}, "undoped_seebeck_coefficient_microvolt_per_K": {"300 K": -35, "600 K": -37, "900 K": -37}, "undoped_seebeck_coefficient_with_scattering_by_density_of_states_microvolt_per_K": {"300 K": -101, "600 K": -96, "900 K": -80}, "undoped_seebeck_coefficient_by_axis_microvolt_per_K": {"a": {"300 K": -2, "600 K": 1, "900 K": 2}, "c": {"300 K": -120, "600 K": -137, "900 K": -144}}, "undoped_conductivity_over_relaxation_time_1e18_per_ohm_m_s": {"300 K": 1.0, "600 K": 4.5, "900 K": 9.4}, "undoped_conductivity_over_relaxation_time_by_axis_1e18_per_ohm_m_s": {"a": {"300 K": 1.1, "600 K": 4.9, "900 K": 10}, "c": {"300 K": 0.86, "600 K": 3.7, "900 K": 7.4}}, "undoped_carriers_of_each_sign_per_cm3": {"300 K": 6.1e+18, "600 K": 3e+19, "900 K": 7.1e+19}, "fermi_level_below_the_valence_band_top_eV": {"300 K": [-0.05, -0.03, 0.03, 0.22], "600 K": [-0.08, -0.07, 0.0, 0.21], "900 K": [-0.1, -0.09, -0.04, 0.2]}, "conductivity_mass_in_electron_masses": {"300 K": [0.53, 0.53, 0.55, 0.65], "600 K": [0.58, 0.58, 0.59, 0.68], "900 K": [0.62, 0.62, 0.63, 0.71]}, "seebeck_mass_in_electron_masses": {"300 K": [1.6, 1.6, 1.6, 1.2], "600 K": [1.5, 1.5, 1.5, 1.2], "900 K": [1.4, 1.4, 1.4, 1.1]}, "highest_power_factor_over_relaxation_time_1e10_W_per_m_K2_s": {"300 K": 15, "600 K": 31, "900 K": 39}, "doping_at_that_power_factor_per_cm3": {"300 K": 2e+20, "600 K": 4e+20, "900 K": 6e+20}, "seebeck_coefficient_at_that_power_factor_microvolt_per_K": {"300 K": 139, "600 K": 131, "900 K": 122}, "gap_of_these_bands_eV": 0.04}, "structure": {"cell": {"a": 6.245, "c": 12.823}, "sites": [["In", "4d", 0, 0.5, 0.25], ["Ge", "2a", 0, 0, 0], ["Te", "8i", 0.2165, 0.2165, 0.3846]], "relaxed_in": "r²SCAN+rVV10", "starting_structure": "a calculated one from the Alexandria database"}, "ground_state": {"method": "r²SCAN+rVV10", "program": "dft", "energy_above_hull_meV_per_atom": 114, "magnetic_order": "none"}, "notes_on_the_results": {"notes": ["The undoped crystal's own electrons and holes change the coefficient by 10 μV/K or more up to 10¹⁹ per cm³ at 300 K, up to 10²⁰ at 600 K and up to 10²⁰ at 900 K, and the second set's often at heavier doping and lower temperature too. Those values, of which some even have their sign reversed, hang on the gap, and on giving electrons and holes the same relaxation time. r²SCAN usually makes a gap too narrow. HSE06 gives these bands a gap of 0.29 eV.", "The bands have a gap of 0.04 eV, against a gap or overlap of under 0.05 eV without spin–orbit coupling. A narrow gap or an overlap can change much with the method, and these results with it.", "Within 0.3 eV of their top, the valence bands have maxima at the zone-boundary point k = (0.5, 0, 0.5) (4 valleys). Here k is in the reciprocal axes of the conventional cell. Valleys with a barrier of under 15 meV between them count as one.", "If the real crystal has a gap, even HSE06 may leave it too narrow or closed, since the structure was relaxed without one, which can move the bonds that set it.", "The remaining notes are on the crystal's structure and ground state.", "The ground state's bands, in r²SCAN+rVV10, touch or overlap only slightly, and that functional can close a real gap."]}, "run_times": {"this_property": ["r²SCAN single point, 3 runs (7 atoms): from 8 s (36 k-points) to 33 s (392 k-points) on 4 vCPUs (Intel Xeon), summing to 57 s.", "r²SCAN single point with band energies, 2 runs (7 atoms, 200 k-points): 23 s (bands at 9 k-points) and 57 s (bands at 100 k-points) on 4 vCPUs (Intel Xeon).", "r²SCAN single point with band energies (7 atoms, 200 k-points, bands at 280 k-points): 9 s on 16 vCPUs (AMD EPYC).", "r²SCAN+SOC single point with band energies, 4 runs (7 atoms, 200 k-points): from 9 s (bands at 20 k-points) to 65 s (bands at 148 k-points) on 16 vCPUs, summing to 1.9 min.", "BoltzTraP2, band interpolation and Boltzmann transport (7 atoms, 12 bands, 252 irreducible k-points): 6 s on 4 vCPUs (AMD EPYC).", "BoltzTraP2, band interpolation and search for valleys (7 atoms, 12 bands, 252 irreducible k-points): 4 s on 4 vCPUs (AMD EPYC).", "Together these used 42 vCPU-minutes."]}}